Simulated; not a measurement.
{"property": "hyperfine couplings of a paramagnetic defect, as ESR and ENDOR would see them", "host": "monoclinic ZrO₂", "formula": "ZrO2", "defect": "C on a site of O next to Mg on a site of Zr", "symbol": "C_O–Mg_Zr", "charge": 1, "spin_S": "1/2", "lies_on": "site 2 of O's 2 kinds (3 Zr at a mean 2.09 Å in the crystal)", "method": "Every coupling is calculated by DFT, and not measured, in the plane-wave PAW program VASP 6.6.1 (a patched build), with the tensors as in Szász, Hornos, Marsman and Gali (Phys. Rev. B 88, 075202). Each is under its method's name: the screened hybrid HSE06; DD-PBE0, an unscreened hybrid with a share of 1/ε∞ = 0.206 of exact exchange (with ε∞ from r²SCAN in our DFT code); the meta-GGA r²SCAN; or the GGA PBEsol. With less exact exchange a trapped carrier tends to spread further. The cell has 144 sites, on r²SCAN's lattice from our DFT code, with the Γ point alone, a cutoff of 405 eV and the PAW files C, Mg_pv, O and Zr_sv_GW. The starting structure and the spin came from an earlier search over sites, shapes and spins, in r²SCAN and HSE06 in our DFT code. HSE06 relaxed it at that spin, aiming at forces under 0.05 eV/Å. Each method was then made self-consistent at that one structure and spin, from HSE06's orbitals. The contact term includes VASP's perturbative term for the core's polarisation at C and O, which VASP finds with a GGA's potential in every method. It leaves out the frozen core's polarisation at Mg and Zr. The calculation is scalar-relativistic, with no spin–orbit coupling, and so has no g shift and no orbital term. It has no vibrations either. Nuclear spins, moments and abundances are from EasySpin's table, after Stone (IAEA INDC(NDS)-0658 and 0650).", "lab_check": "For nuclei other than transition-metal guests' own, the method passed its check against 73 measured couplings of 45 centres: HSE06's median error in a coupling's size was 7%, with 65 within 30%. DD-PBE0's was 7%, r²SCAN's 10% and PBEsol's 19%. HSE06's median error in 16 measured quadrupole couplings' sizes was 8%, and 58 of 71 centres had the point group of their source's model. Signs weren't checked, and many of the measured values were read from abstracts or from others' tables. Another 8 measured centres have no finished calculation.", "known_error": "In tests in HSE06 on a few centres, the largest coupling of the atom with the most spin changed by up to 7% in a cell twice as large (5 centres, in SiC, AlN, Si₃N₄ and HfO₂), by up to 3% with a higher cutoff and finer grids (9 centres), and by under 1% when relaxed further (10). In the first two of those tests, weaker couplings changed by up to 11% and 6%. All of those were at the Γ point. For five more centres in smaller cells of InGaZnO₄, In₂O₃ and ZnO, three of them at a mean-value point, the higher cutoff and finer grids changed none by over 4%. In narrower gaps the spin reaches further, and the errors are larger: for Se⁺ in Si, in PBEsol, 512 sites on a mesh changed the nearest Si's coupling by about 20%, and a weaker one by over a factor of two. Each PAW file was tested on a few small radicals or free ions, against all-electron X2C in PySCF in the same functional, with the coupling's operator by our own code. Each isotope below has VASP's error in a for the worst test with s-like spin, and for the worst with pure p or d spin, whose a comes from polarisation alone, where there was such a test. Those errors are percentages of the all-electron HSE06 value, and a positive one lies on the side away from zero. With p or d spin, much of r²SCAN's and PBEsol's difference from HSE06 in a is this error in the core's treatment, so b and the atoms' spins compare the functionals more fairly. The field gradients weren't tested in that way. Quadrupole couplings of B, Zn, Ga, Ge and In may be somewhat off. Searching 61 defects again, with three times the random moves, found a lower state at 7 of their 183 stable charges (4%).", "definitions": "Couplings are for H = S·A·I, with the state's whole spin S, and include the sign of the isotope's magnetic moment. The isotropic part a is the contact term. The axial part b is half of the dipolar principal value of largest size, so an axial tensor has a + 2b along its axis and a − b across it. At g = 2, 28.0 MHz splits a line by 1 mT. Vzz is the electric field gradient's principal value of largest size, and η is |Vxx − Vyy|/|Vzz|. In the methods other than HSE06, b and Vzz are from the principal values whose axes lie nearest to HSE06's. An atom's spin is the net spin, in electrons, of all the space that is nearer to it than to any other atom, so a vacancy's is shared among its neighbours. The parts by angular momentum are those within its PAW sphere, which misses much of a diffuse orbital and can take in some of a neighbour's. Places are in Å from the defect's middle. They and the axes are in the Cartesian frame of the primitive cell below. A small v is a vacancy.", "notes": ["In the search this charge was never the lowest, at any Fermi level in the gap, so it would be seen only out of equilibrium, as after light or irradiation.", "A small a of Zr is rough, and wasn't used in finding the point group. The couplings were calculated with VASP's fine grid doubled. "], "structure_in_HSE06": {"in_words": "One C lies between the sites, with 2 O at 1.36 to 1.40 Å, 1 Mg at 2.10 Å and 1 Zr at 2.36 Å. One Mg lies 0.71 Å from a 7-fold site of Zr, with 4 O at 1.95 to 2.05 Å and 1 C at 2.10 Å. A 3-fold site of O is empty, 1.57 Å from the C and 2.60 Å from the Mg. Those two atoms are 2.10 Å apart.", "atoms_as_element_x_y_z_spin": ["C -0.49 -0.69 -0.22 0.54", "Mg 1.45 -0.10 0.31 0.08", "O -0.63 -1.64 0.75 0.10", "O -0.23 -1.27 -1.47 0.09", "O 1.58 1.28 1.67 0.00", "O 2.39 -1.45 -0.87 0.00", "O 1.98 1.33 -1.04 0.00", "O 1.92 -1.36 1.86 0.00", "Zr -2.23 2.44 0.72 0.00", "Zr -1.75 0.08 -2.06 0.09", "O -3.05 1.27 -0.92 0.01", "O -1.33 1.55 2.39 0.00", "O -2.93 -1.48 -0.80 0.02", "O -0.49 1.54 -2.64 0.00", "O -0.41 3.33 0.84 0.00", "O 4.20 0.80 -0.09 0.00", "Zr 3.07 2.37 0.63 0.00", "Zr -2.25 -2.98 0.58 0.02"]}, "spin_on_all_atoms_by_element": {"HSE06": {"C": 0.54, "Mg": 0.08, "O": 0.25, "Zr": 0.14}, "DD-PBE0": {"C": 0.53, "Mg": 0.08, "O": 0.25, "Zr": 0.14}, "r²SCAN": {"C": 0.53, "Mg": 0.08, "O": 0.25, "Zr": 0.14}, "PBEsol": {"C": 0.49, "Mg": 0.07, "O": 0.28, "Zr": 0.16}}, "isotopes": {"¹³C": {"I": "1/2", "γ/2π_MHz/T": 10.708, "natural_abundance_percent": 1.07, "tests_on_radicals": {"with s-like spin": {"all_electron_a_in_HSE06_MHz": 288, "VASP's_error_percent": {"HSE06": 1, "r²SCAN": 9, "PBEsol": 5}}, "with pure p spin": {"all_electron_a_in_HSE06_MHz": 83.2, "VASP's_error_percent": {"HSE06": 5, "r²SCAN": 40, "PBEsol": 19}}, "VASP's_error_in_b_in_HSE06_percent": 3}}, "²⁵Mg": {"I": "5/2", "γ/2π_MHz/T": -2.608, "Q_barn": 0.199, "natural_abundance_percent": 10.0, "tests_on_radicals": {"with s-like spin": {"all_electron_a_in_HSE06_MHz": -177, "VASP's_error_percent": {"HSE06": 0, "r²SCAN": -6, "PBEsol": 0}}, "VASP's_error_in_b_in_HSE06_percent": 1}}, "¹⁷O": {"I": "5/2", "γ/2π_MHz/T": -5.774, "Q_barn": -0.0256, "natural_abundance_percent": 0.038, "tests_on_radicals": {"with s-like spin": {"all_electron_a_in_HSE06_MHz": -275, "VASP's_error_percent": {"HSE06": 3, "r²SCAN": 15, "PBEsol": 6}}, "with pure p spin": {"all_electron_a_in_HSE06_MHz": -58.8, "VASP's_error_percent": {"HSE06": 5, "r²SCAN": 69, "PBEsol": 19}}, "VASP's_error_in_b_in_HSE06_percent": 2}}, "⁹¹Zr": {"I": "5/2", "γ/2π_MHz/T": -3.975, "Q_barn": -0.176, "natural_abundance_percent": 11.22, "tests_on_radicals": {"with pure d spin": {"all_electron_a_in_HSE06_MHz": 241, "VASP's_error_percent": {"HSE06": 16, "r²SCAN": 58}}, "with s-like spin": {"all_electron_a_in_HSE06_MHz": -255, "VASP's_error_percent": {"HSE06": -12, "r²SCAN": -9, "PBEsol": -10}}, "VASP's_error_in_b_in_HSE06_percent": 0}}}, "about_the_shells": "No symmetry was imposed on the runs. The approximate point group has those of the crystal's operations that keep the nearby atoms within 0.07 Å (0.2 Å in a flexible network, if its bonds match), and the main spins and their couplings within 15%, in HSE06 or on a mesh if one was run. Spins and tensors are averaged over it, since the supercell and its k-point often have less symmetry than the defect. Where they split like nuclei by more than that, the group found is too low. A shell is the nuclei of one element that lie about as far from the defect's middle and whose principal values match within about 5% of the largest, by symmetry or by chance. Its values are their mean, and its place, neighbours and axis are those of one of them. Only the defect's own atoms, those with the most spin and the most strongly coupled are given, and none that lies nearly as close to the defect's image in the next cell. The values are for one frozen structure, whose spin can be gathered on fewer atoms than ESR finds. A real centre that hops or tunnels between like distortions shows their average, and one on another of the host's sites may differ.", "approximate_point_group": "C1", "shells": [{"nucleus": "¹³C", "count": 1, "role": "the defect's own and the one with the most spin in HSE06", "place_Å": "-0.49 -0.69 -0.22", "neighbours": "2 O at 1.36 to 1.40 Å, 1 Mg at 2.10 Å and 1 Zr at 2.36 Å", "spin_on_each_atom": {"HSE06": 0.536, "DD-PBE0": 0.53, "r²SCAN": 0.534, "PBEsol": 0.486}, "spin_in_its_sphere_in_HSE06": {"s": 0.02, "p": 0.304}, "isotropic_a_MHz": {"HSE06": 71.9, "DD-PBE0": 68.0, "r²SCAN": 123, "PBEsol": 53.5}, "core's_part_of_a_in_HSE06_MHz": -68.3, "axial_b_MHz": {"HSE06": 62.1, "DD-PBE0": 61.4, "r²SCAN": 64.8, "PBEsol": 54.6}, "principal_values_in_HSE06_MHz": [196, 11.9, 7.72], "axis_of_b_in_HSE06": "0.96 0.15 0.23"}, {"nucleus": "²⁵Mg", "count": 1, "role": "the defect's own", "place_Å": "1.45 -0.10 0.31", "from_the_nearest_atom_with_the_most_spin_Å": 2.1, "neighbours": "4 O at 1.95 to 2.05 Å and 1 C at 2.10 Å", "spin_on_each_atom": {"HSE06": 0.078, "DD-PBE0": 0.078, "r²SCAN": 0.077, "PBEsol": 0.075}, "spin_in_its_sphere_in_HSE06": {"s": 0.018, "p": 0.017, "d": 0.007}, "isotropic_a_MHz": {"HSE06": -43.0, "DD-PBE0": -43.0, "r²SCAN": -40.6, "PBEsol": -43.3}, "axial_b_MHz": {"HSE06": -3.19, "DD-PBE0": -3.14, "r²SCAN": -3.25, "PBEsol": -2.87}, "principal_values_in_HSE06_MHz": [-49.3, -39.8, -39.8], "axis_of_b_in_HSE06": "0.94 0.25 0.25", "quadrupole_coupling_eQVzz/h_MHz": {"HSE06": 7.75, "DD-PBE0": 7.66, "r²SCAN": 7.9, "PBEsol": 7.02}, "η_in_HSE06": 0.91}, {"nucleus": "¹⁷O", "count": 1, "place_Å": "-0.63 -1.64 0.75", "from_the_nearest_atom_with_the_most_spin_Å": 1.36, "neighbours": "1 C at 1.36 Å and 2 Zr at 2.11 to 2.43 Å", "spin_on_each_atom": {"HSE06": 0.104, "DD-PBE0": 0.105, "r²SCAN": 0.101, "PBEsol": 0.108}, "spin_in_its_sphere_in_HSE06": {"s": 0.003, "p": 0.074}, "isotropic_a_MHz": {"HSE06": -23.1, "DD-PBE0": -22.0, "r²SCAN": -33.5, "PBEsol": -16.3}, "core's_part_of_a_in_HSE06_MHz": 13.4, "axial_b_MHz": {"HSE06": -18.2, "DD-PBE0": -18.2, "r²SCAN": -17.4, "PBEsol": -17.6}, "principal_values_in_HSE06_MHz": [-59.5, -5.55, -4.32], "axis_of_b_in_HSE06": "0.97 0.24 0.06", "quadrupole_coupling_eQVzz/h_MHz": {"HSE06": -7.53, "DD-PBE0": -7.47, "r²SCAN": -7.43, "PBEsol": -6.96}, "η_in_HSE06": 0.69}, {"nucleus": "¹⁷O", "count": 1, "place_Å": "-0.23 -1.27 -1.47", "from_the_nearest_atom_with_the_most_spin_Å": 1.4, "neighbours": "1 C at 1.40 Å and 2 Zr at 2.12 to 2.17 Å", "spin_on_each_atom": {"HSE06": 0.089, "DD-PBE0": 0.089, "r²SCAN": 0.087, "PBEsol": 0.094}, "spin_in_its_sphere_in_HSE06": {"s": 0.001, "p": 0.055}, "isotropic_a_MHz": {"HSE06": -7.36, "DD-PBE0": -6.63, "r²SCAN": -16.9, "PBEsol": -2.17}, "core's_part_of_a_in_HSE06_MHz": 10.5, "axial_b_MHz": {"HSE06": -14.5, "DD-PBE0": -14.5, "r²SCAN": -13.6, "PBEsol": -14.2}, "principal_values_in_HSE06_MHz": [-36.3, 8.46, 5.79], "axis_of_b_in_HSE06": "0.95 0.31 0.09", "quadrupole_coupling_eQVzz/h_MHz": {"HSE06": -6.27, "DD-PBE0": -6.22, "r²SCAN": -6.19, "PBEsol": -5.8}, "η_in_HSE06": 0.53}, {"nucleus": "⁹¹Zr", "count": 1, "place_Å": "-2.25 -2.98 0.58", "from_the_nearest_atom_with_the_most_spin_Å": 3.0, "neighbours": "7 O at 2.05 to 2.30 Å", "spin_on_each_atom": {"HSE06": 0.022, "DD-PBE0": 0.023, "r²SCAN": 0.025, "PBEsol": 0.028}, "spin_in_its_sphere_in_HSE06": {"s": 0.006, "p": 0.002, "d": 0.017}, "isotropic_a_MHz": {"HSE06": -25.9, "DD-PBE0": -25.1, "r²SCAN": -23.2, "PBEsol": -26.7}, "axial_b_MHz": {"HSE06": -3.27, "DD-PBE0": -3.33, "r²SCAN": -3.11, "PBEsol": -3.75}, "principal_values_in_HSE06_MHz": [-32.5, -23.0, -22.3], "axis_of_b_in_HSE06": "0.74 0.66 0.11", "quadrupole_coupling_eQVzz/h_MHz": {"HSE06": -21.6, "DD-PBE0": -21.5, "r²SCAN": -21.4, "PBEsol": -20.8}, "η_in_HSE06": 0.2}, {"nucleus": "⁹¹Zr", "count": 1, "place_Å": "-1.75 0.08 -2.06", "from_the_nearest_atom_with_the_most_spin_Å": 2.36, "neighbours": "6 O at 2.02 to 2.33 Å and 1 C at 2.36 Å", "spin_on_each_atom": {"HSE06": 0.094, "DD-PBE0": 0.095, "r²SCAN": 0.093, "PBEsol": 0.099}, "spin_in_its_sphere_in_HSE06": {"s": 0.009, "p": 0.003, "d": 0.066, "f": 0.001}, "axial_b_MHz": {"HSE06": -6.78, "DD-PBE0": -6.78, "r²SCAN": -6.19, "PBEsol": -6.78}, "principal_values_in_HSE06_MHz": [-15.9, 7.79, 1.06], "axis_of_b_in_HSE06": "0.16 0.18 0.97", "quadrupole_coupling_eQVzz/h_MHz": {"HSE06": 35.4, "DD-PBE0": 35.3, "r²SCAN": 35.8, "PBEsol": 34.2}, "η_in_HSE06": 0.56}, {"nucleus": "¹⁷O", "count": 1, "place_Å": "-2.93 -1.48 -0.80", "from_the_nearest_atom_with_the_most_spin_Å": 2.62, "neighbours": "4 Zr at 2.14 to 2.33 Å", "spin_on_each_atom": {"HSE06": 0.017, "DD-PBE0": 0.017, "r²SCAN": 0.017, "PBEsol": 0.017}, "spin_in_its_sphere_in_HSE06": {"s": 0.001, "p": 0.007}, "isotropic_a_MHz": {"HSE06": -9.05, "DD-PBE0": -8.91, "r²SCAN": -10.5, "PBEsol": -7.9}, "core's_part_of_a_in_HSE06_MHz": 1.11, "axial_b_MHz": {"HSE06": -1.95, "DD-PBE0": -1.94, "r²SCAN": -2.11, "PBEsol": -1.86}, "principal_values_in_HSE06_MHz": [-13.0, -7.17, -7.02], "axis_of_b_in_HSE06": "0.74 0.44 0.51", "quadrupole_coupling_eQVzz/h_MHz": {"HSE06": -0.96, "DD-PBE0": -0.95, "r²SCAN": -0.91, "PBEsol": -0.91}, "η_in_HSE06": 0.63}, {"nucleus": "⁹¹Zr", "count": 1, "place_Å": "1.26 -2.51 -2.43", "from_the_nearest_atom_with_the_most_spin_Å": 3.36, "neighbours": "7 O at 2.10 to 2.20 Å", "spin_on_each_atom": {"HSE06": 0.009, "DD-PBE0": 0.01, "r²SCAN": 0.011, "PBEsol": 0.013}, "spin_in_its_sphere_in_HSE06": {"s": 0.002, "p": 0.001, "d": 0.006}, "isotropic_a_MHz": {"HSE06": -9.23, "DD-PBE0": -9.22, "r²SCAN": -8.49, "PBEsol": -9.88}, "axial_b_MHz": {"HSE06": -1.33, "DD-PBE0": -1.35, "r²SCAN": -1.29, "PBEsol": -1.52}, "principal_values_in_HSE06_MHz": [-11.9, -8.21, -7.59], "axis_of_b_in_HSE06": "-0.53 0.75 0.39", "quadrupole_coupling_eQVzz/h_MHz": {"HSE06": -30.0, "DD-PBE0": -30.0, "r²SCAN": -29.1, "PBEsol": -29.9}, "η_in_HSE06": 0.72}], "agreement_between_methods": {"about": "Each is against HSE06. The overlap is 1 − Σ|s − s′|/Σ(|s| + |s′|) over all atoms, and is 1 where their spins are the same. The counts and the mean are over the shells above that have a principal value of 5 MHz or more in HSE06, and the mean is of the changes' sizes, in the principal value whose axis lies nearest to that of HSE06's largest. DD-PBE0 has nearly HSE06's share of exact exchange in this host, so their agreement is little test.", "DD-PBE0": {"overlap_of_the_atoms'_spins": 0.99, "shells_with_the_same_sign_of_a": "8 of 8", "same_strongest_shell": true, "mean_change_in_the_largest_principal_value_percent": 3}, "r²SCAN": {"overlap_of_the_atoms'_spins": 0.99, "shells_with_the_same_sign_of_a": "8 of 8", "same_strongest_shell": true, "mean_change_in_the_largest_principal_value_percent": 13}, "PBEsol": {"overlap_of_the_atoms'_spins": 0.95, "shells_with_the_same_sign_of_a": "8 of 8", "same_strongest_shell": true, "mean_change_in_the_largest_principal_value_percent": 10}}, "host_crystal": {"space_group": "P2_1/c", "primitive_cell_Å": ["5.1534 0.0000 -0.0098", "0.0000 5.2249 0.0000", "-0.8617 0.0000 5.2606"], "supercell_matrix": [[-1, -2, -1], [1, -2, 1], [-2, 1, 1]], "nearest_image_Å": 12.5}, "run_times": ["a rough start in PBEsol or PBEsol+U, an HSE06 relaxation, and the couplings in HSE06 and then in the three other methods, in VASP (144 atoms): 15,199 s on 16 vCPUs (AMD EPYC)."]}